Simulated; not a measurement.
{"formula": "AgHg2GaS4", "space_group": "I-42m", "property": "piezoelectric response", "method": {"name": "r²SCAN, from the Berry phases and stresses of strained cells, the Born charges and the vibrations at Γ, at 0 K", "program": "dft", "known_error": "In our tests of r²SCAN on three crystals like wurtzite, d₃₃ was 2 to 20% from the measured one, and a soft crystal's coefficients, or those whose electrons' and atoms' parts largely cancel, can be much further off."}, "notes": ["The coefficients are the independent ones of one domain, in Voigt's notation, with x along a and y in the plane of a and b. e is for a held strain, and d for a free crystal.", "The values leave out spin–orbit coupling.", "The remaining notes are on the crystal's structure and ground state.", "r²SCAN puts Cu's and Ag's filled d levels too high, so such a compound's gap is typically 0.6 to 1.1 eV too narrow, and can close."], "structure": {"cell": {"a": 5.842, "c": 11.123}, "sites": [["Ag", "2a", 0, 0, 0], ["Hg", "4d", 0, 0.5, 0.25], ["Ga", "2b", 0, 0, 0.5], ["S", "8i", 0.2304, 0.2304, 0.3856]], "relaxed_in": "r²SCAN", "starting_structure": "a calculated one, made by putting other elements into a structure from the Materials Project or the Crystallography Open Database and relaxing it with the learned potential PET-OMat"}, "values": {"largest_longitudinal_e_C_per_m2": 0.69, "largest_longitudinal_d_pC_per_N": 14.6, "largest_shear_d_pC_per_N": 31.9, "size_of_hydrostatic_d_pC_per_N": 0.0, "largest_longitudinal_g_mV_m_per_N": 85.5, "largest_thickness_coupling_k2_percent": 3.1, "largest_shear_thickness_coupling_k2_percent": 11.9, "largest_clamped_film_e31f_C_per_m2": 0.8, "largest_harvesting_figure_GPa": 4.0, "e_C_per_m2": {"e14": -0.73, "e36": -0.32}, "d_pC_per_N": {"d14": -31.9, "d36": -12.2}, "elastic_constants_GPa": {"C11": 77.9, "C12": 57.1, "C13": 56.2, "C33": 72.5, "C44": 22.8, "C66": 26.5}}, "ground_state": {"method": "r²SCAN", "program": "dft", "energy_above_hull_meV_per_atom": 18, "magnetic_order": "none"}, "notes_on_the_results": {"notes": ["The longitudinal e is largest in size along (x, y, z) = (0.58, 0.58, 0.58), at −0.69 C/m². Of that, +0.89 comes from the electrons with the atoms held, and −1.58 from the atoms' shifts.", "A plate's most nearly longitudinal thickness vibration has a coupling k² of up to 3.1%, with the plate's normal along (x, y, z) = (0.56, 0.56, 0.61). Along it, the static permittivity with the cell held is 17.5, and the stiffness against stretching is 95 GPa. A shear thickness vibration's k² is up to 11.9%, with the normal along the lattice's [110].", "In a film that its substrate holds in the plane, the transverse coefficient e₃₁,f, which is the charge on its faces for a stretch in the plane, is up to 0.80 C/m² in size, with the film's normal along (x, y, z) = (0.56, 0.56, 0.62). The harvesting figure e₃₁,f²/ε is up to 4.0 GPa, with the normal along (x, y, z) = (0.55, 0.55, 0.63), where the film's relative permittivity is 17.9.", "In size, the largest longitudinal d is 14.6 pC/N, along (x, y, z) = (0.58, 0.58, 0.58). The largest voltage coefficient g of a plate with electrodes on its faces, which is d over the free crystal's permittivity, both along its normal, is 85.5 mV m/N, along (x, y, z) = (0.55, 0.55, 0.63). The largest shear coefficient of any cut is 31.9 pC/N in size, with the field along a, and the shear in the plane normal to the field. The crystal isn't polar, so an equal pressure on all sides gives no polarisation."]}, "run_times": {"this_property": ["r²SCAN DFPT Γ-point phonons, permittivity and Born charges with their ground state (8 atoms, 200 k-points, 2,880-point k-mesh for the field's response in a reduced basis): 7.5 min on 32 vCPUs (AMD EPYC).", "r²SCAN single point with Berry-phase polarisation, 3 runs (8 atoms, 8×8×8 k-mesh): 88 s to 2.0 min each on 4 vCPUs (Intel Xeon), summing to 5.5 min.", "r²SCAN single point with Berry-phase polarisation, 2 runs (8 atoms, 8×8×8 k-mesh): 30 s each on 16 vCPUs (AMD EPYC).", "Together these used 4.7 vCPU-hours."]}}